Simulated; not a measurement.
{"formula": "CaIn5O8", "space_group": "F-43m", "property": "phonon-limited electrical resistivity", "method": {"name": "Harmonic phonons and their coupling to the electrons by linear response in r²SCAN, without spin–orbit coupling, and then the Boltzmann equation, whose result our own script scales to the converged plasma energy", "program": "dft", "known_error": "In our tests it gave 0.35 to 1.6 times the measured resistivities of 37 compounds, and typically 0.85 times."}, "notes": ["The mesh of phonons stands for a supercell 13 Å wide. The electrons' smearing of 0.4 eV, with which the phonons were calculated, can hide a weak charge-density wave. For the sums over the Fermi surface, the phonons and their coupling were interpolated onto a much denser mesh.", "The wire is a square one along an edge of the cubic cell, whose walls scatter every electron diffusely. Wires in other directions may differ: in our two tests on cubic metals, they gave up to 7% more in NiAl, and about twice as much in ReO₃.", "In our tests on 20 superconductors, λ in r²SCAN was typically 1.5 times the value inferred from experiment."], "caution": "Some of these results are doubtful; see the notes after them.", "structure": {"cell": {"a": 9.276}, "sites": [["Ca", "4a", 0, 0, 0], ["In", "4c", 0.25, 0.25, 0.25], ["In", "16e", 0.6262, 0.6262, 0.6262], ["O", "16e", 0.386, 0.386, 0.386], ["O", "16e", 0.8608, 0.8608, 0.8608]], "relaxed_in": "r²SCAN", "starting_structure": "a calculated one from the Alexandria database"}, "values": {"resistivity_300K_microohm_cm": 160, "resistivity_rise_300K_percent_per_K": 0.38, "resistivity_77K_microohm_cm": 21, "resistivity_of_8nm_wire_along_best_of_three_axes_300K_microohm_cm": 190, "current_weighted_mean_free_path_300K_nm": 3.1, "drude_lifetime_300K_fs": 4.3, "electronic_thermal_conductivity_by_wiedemann_franz_300K_W_per_m_K": 4.5, "plasma_energy_eV": 2.7, "root_mean_square_fermi_speed_1e6_m_per_s": 0.64, "states_of_both_spins_at_fermi_level_per_eV_per_atom": 0.09, "electron_phonon_coupling_lambda": 0.97, "transport_electron_phonon_coupling": 1.04, "phonon_energy_below_which_half_of_the_transport_coupling_lies_meV": 24, "phonon_energy_below_which_half_of_the_resistivity_at_77K_lies_meV": 14}, "ground_state": {"method": "r²SCAN", "program": "dft", "energy_above_hull_meV_per_atom": 56, "magnetic_order": "none"}, "notes_on_the_results": {"notes": ["In μΩ cm, the resistivity is 1207 times the transport coupling, λ_tr, over the square of the plasma energy in eV, times 0.93 for how fully 300 K excites the phonons, and times 0.99 for the rest: the current favours the states that scatter least, and the bands change within kT of the Fermi level. The rise with temperature and the value at 77 K are by Ziman's formula, which at 77 K lay 10 to 80% above the full Boltzmann equation in our tests.", "The mean free path isn't scaled to the converged plasma energy, and its convergence with the mesh for the Fermi surface wasn't checked. With an eighth of the points on the mesh for the Fermi surface, the resistivity comes out within 1%, and the wire's differs by 1%. The full mesh's density of states is within 3% of the converged one. The phonons' own mesh wasn't refined.", "The remaining notes are on the crystal's structure and ground state.", "The ground state's Fermi level lies about 2.3 eV above a gap of about 1.2 eV, with 1 electron between them for every 14 atoms, and about 0.7 eV below a gap of about 0.4 eV, with 1 hole between them for every 14 atoms."]}, "run_times": {"this_property": ["r²SCAN single point, 2 runs (14 atoms): 11 s (4×4×4 k-mesh) and 22 s (432 k-points) on 4 vCPUs (Intel Xeon).", "r²SCAN relaxation (14 atoms, 6×6×6 k-mesh, 3 steps): 24 s on 4 vCPUs (Intel Xeon).", "r²SCAN DFPT electron–phonon coupling with its ground state, Boltzmann resistivity and Eliashberg equations (14 atoms, 6×6×6 k-mesh, 2×2×2 q-mesh, 14×14×14 fine k- and q-mesh): 5.4 min on 60 vCPUs (AMD EPYC).", "Together these used 5.5 vCPU-hours."]}}